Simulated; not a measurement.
{"formula": "KCeCdBr6", "space_group": "P-31c", "property": "band gap", "method": {"name": "HSE06, without phonons or spin–orbit coupling", "program": "dft", "known_error": "We have no test on such magnets, and in our tests on 44 magnetic insulators of 3d metals HSE06 missed the measured gap by 0.7 eV on average."}, "notes": ["The remaining notes are on the crystal's structure and ground state.", "r²SCAN+U can choose the wrong magnetic order, or give one to a crystal that really has none."], "caution": "The crystal's structure or ground state is in some doubt; see the notes after the results.", "values": {"band_gap_eV": 4.25, "gap_type": "direct", "valence_top_at": "Γ", "conduction_bottom_at": "Γ", "least_direct_gap_eV": 4.25, "sizes_of_the_largest_moments_within_atomic_spheres_μB": {"Ce": 0.99}}, "structure": {"cell": {"a": 7.365, "c": 14.228}, "sites": [["K", "2b", 0, 0, 0], ["Ce", "2c", "1/3", "2/3", 0.25], ["Cd", "2d", "2/3", "1/3", 0.25], ["Br", "12i", 0.014, 0.372, 0.6348]], "relaxed_in": "r²SCAN+U (U = 1 eV on Ce)", "starting_structure": "a calculated one from the Alexandria database"}, "ground_state": {"method": "r²SCAN+U", "program": "dft", "energy_above_hull_meV_per_atom": 33, "band_gap_eV": 2.13, "magnetic_order": "ferromagnetic", "kind_of_order_is_decided_in_this_method": false}, "notes_on_the_results": {"notes": ["Both edges belong to the majority spin.", "The valence bands are as high at M, to within 0.01 eV.", "The remaining notes are on the crystal's structure and ground state.", "The magnetic order is undecided, since the lowest states are too close to rank with confidence. The spins lie 7.4 Å or more apart and hardly couple, so they would be paramagnetic at all but the lowest temperatures."]}, "run_times": {"this_property": ["HSE06 single point with band energies (18 atoms, 12 k-points, bands at 3 k-points, spin-polarised): 4.4 min on 16 vCPUs (Intel Xeon)."]}}